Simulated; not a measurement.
{"formula": "Hf3PtAl3Si2", "space_group": "P-62m", "property": "plasma frequency and Fermi velocity", "method": {"name": "r²SCAN", "program": "The DFT code and BoltzTraP2 26.3.1", "known_error": "In our tests on 28 metals, its plasma frequencies missed the measured ones by 13% in the median and were mostly too high, most of all in the magnets Fe and FeSn, at 1.7 and 2.6 times the measured."}, "notes": ["BoltzTraP2 interpolated the bands from 126 irreducible k-points. The sums over the Fermi surface are at 300 K, without spin–orbit coupling. The plasma frequency is Drude's, unscreened. All electrons are taken to have one mean free path λ, which isn't calculated. Correlations that make electrons heavier are left out."], "structure": {"cell": {"a": 6.704, "c": 3.849}, "sites": [["Hf", "3f", 0.4114, 0, 0], ["Pt", "1a", 0, 0, 0], ["Al", "3g", 0.7504, 0, 0.5], ["Si", "2d", "1/3", "2/3", 0.5]], "relaxed_in": "r²SCAN", "starting_structure": "a calculated one from the Alexandria database"}, "values": {"plasma_frequency_eV": 3.26, "rms_fermi_velocity_1e5_m_per_s": 3.24, "resistivity_times_mean_free_path_1e-16_ohm_m2": 18.3, "lowest_plasma_frequency_eV": 2.6, "highest_plasma_frequency_eV": 3.54, "resistivity_times_mean_free_path_along_best_axis_1e-16_ohm_m2": 17.2, "resistivity_times_mean_free_path_along_worst_axis_1e-16_ohm_m2": 20.8}, "ground_state": {"method": "r²SCAN", "program": "dft", "energy_above_hull_meV_per_atom": 98, "magnetic_order": "none"}, "notes_on_the_results": {"notes": ["The plasma frequency is 3.54 eV in the ab plane and 2.60 along c, with a root mean square of 3.26. On their own k-mesh, these sums have 0.64 states per eV and atom at the Fermi level.", "The resistivity times λ is 17.2 × 10⁻¹⁶ Ω m² in the ab plane and 20.8 along c, with a harmonic mean of 18.3."]}, "run_times": {"this_property": ["r²SCAN single point with band energies, 2 runs (9 atoms, 360 k-points): 23 s (bands at 56 k-points) and 34 s (bands at 126 k-points) on 4 vCPUs (Intel Xeon).", "r²SCAN single point with band energies (9 atoms, 360 k-points, bands at 320 k-points): 51 s on 16 vCPUs (Intel Xeon).", "BoltzTraP2, band interpolation and Boltzmann transport, 2 runs (9 atoms): 4 s (4 bands, 56 irreducible k-points) and 4 s (5 bands, 126 irreducible k-points) on 4 vCPUs (AMD EPYC).", "Together these used 18 vCPU-minutes."]}}